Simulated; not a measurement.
{"formula": "WO3", "space_group": "P2_1/c", "property": "a dopant's or impurity's charge states, levels and formation energy", "of": {"defect": "F on O's site", "site": ["O", "4e", 0.0393, 0.5369, 0.2825]}, "series": ["Guests on O's site in WO3 (P2_1/c)", "F on O's site in different crystals"], "results": {"r²SCAN": {"method": {"name": "r²SCAN supercell at one k-point, searched from several starting structures in PBEsol, corrected for its size, and set against HSE06's band edges, with the energies of the states that are stable or nearly so from a larger supercell of 160 atoms", "program": "VASP 6.6.1 for the supercells and the alignment of the band edges, and our DFT code for the host's permittivities, gap in HSE06 and competing phases, with our own scripts for the search, the relaxations and the size correction", "known_error": "As it's run here, 16 levels of single donors were 0.12 eV from measured ones on average, or 39% of their mean depth. It gave no value for 4 more, which may be the harder ones. The tests of the method as it's run here weren't blind: the calculation, and our rules for which values count, were refined after results on those cases had been seen, though nothing was fitted to them. With earlier builds and no larger supercell, a blind test missed our pass mark on 20 donors, whose depths were 0.15 eV from measured ones on average (75% of the mean depth). Formation energies were checked only for 8 interstitial 3d metals in Si, and were 0.43 eV (16%) from measured ones on average, and mostly too low.", "formation_energies": "They are VASP's, all lowered by 0.08 eV, which is our DFT code's difference from it on single points at a charge of +1, each with its own elements. That is because VASP's PAW files here are lighter."}, "values": {"host_band_gap_in_HSE06_eV": 3.1, "stable_charges": [1, 0], "further_charges_may_be_stable": true, "transition_levels": [{"charges": "+1/0", "rests_on": "a hydrogen-like model with r²SCAN's band mass", "above_valence_band_eV": 3.09, "below_conduction_band_eV": 0.01, "kind": "shallow donor"}], "formation_energy_with_fermi_level_at_valence_band_top_eV": {"+1": -3.03, "0": 0.07}, "formation_energy_with_fermi_level_in_mid_gap_eV": -1.47, "growth_for_these_energies": {"favours_the_defect": "most", "chemical_potentials_from_elements_at_0_K_eV": {"F": -3.08, "O": -2.3}, "in_equilibrium_with": ["solid W₉O₂₆ (structure by analogy)", "solid WO₂F₂ from the Materials Project"]}}, "bader_charges": {"method": "Bader's partition of r²SCAN's density in our DFT code, on VASP's structures and spins, in units of e. They are usually much smaller than formal charges.", "by_the_cell's_charge": {"+1": {"guest": -0.73, "atom_that_it_replaces": -1.09, "nearest_neighbours": [{"element": "W", "count": 2, "mean_charge": 3.19, "in_the_perfect_crystal": 3.18}]}}}, "second_code": {"method": "Our DFT code repeated the stable states in r²SCAN as single points on VASP's structures and spins, with its own PAW files and its own energies of the elements. It then searched each for a lower electronic state, with the spin free and the atoms held. The structures, the band edges, any change in a larger supercell and any hydrogen-like estimate are taken from the first calculation, so those aren't checked.", "formation_energy_from_the_elements_in_mid_gap": {"VASP_eV": -2.17, "dft_eV": -2.25, "difference_as_percent": -3.5}, "search_by_charge": {"+1": "It found no state more than 0.05 eV lower."}}}, "HSE06": {"method": {"name": "HSE06 supercell at one k-point, with the atoms relaxed from where r²SCAN left them after a search in PBEsol, and corrected for its size, with r²SCAN's changes of energy in a larger supercell of 160 atoms", "program": "Our DFT code, after the semilocal runs in VASP 6.6.1, with our own scripts for the search, the relaxations and the size correction", "known_error": "As it's run here, 19 levels of single donors were 0.10 eV from measured ones on average, or 32% of their mean depth. It gave no value for 1 more, which may be the harder ones. The tests of the method as it's run here weren't blind: the calculation, and our rules for which values count, were refined after results on those cases had been seen, though nothing was fitted to them. With an earlier build of VASP, no larger supercell and the atoms held, a blind test missed our pass mark on 20 donors, whose depths were 0.13 eV from measured ones on average (59% of the mean depth)."}, "values": {"host_band_gap_eV": 3.17, "stable_charges": [1, 0], "further_charges_may_be_stable": true, "transition_levels": [{"charges": "+1/0", "above_valence_band_eV": 2.91, "below_conduction_band_eV": 0.25, "doubt": "One of its states may have a widely spread carrier, so it is less sure"}]}}, "DD-RSH-CAM": {"method": {"name": "DD-RSH-CAM supercell at one k-point, with the atoms relaxed from where r²SCAN left them after a search in PBEsol, and corrected for its size, with r²SCAN's changes of energy in a larger supercell of 160 atoms", "program": "Our DFT code, after the semilocal runs in VASP 6.6.1, with our own scripts for the search, the relaxations and the size correction", "known_error": "As it's run here, 20 levels of single donors were 0.15 eV from measured ones on average, or 50% of their mean depth, and mostly too deep. The tests of the method as it's run here weren't blind: the calculation, and our rules for which values count, were refined after results on those cases had been seen, though nothing was fitted to them. With an earlier build of VASP, no larger supercell and the atoms held, a blind test missed our pass mark on 17 donors, whose depths were 0.19 eV from measured ones on average (79% of the mean depth)."}, "values": {"host_band_gap_eV": 3.86, "stable_charges": [1, 0], "further_charges_may_be_stable": true, "transition_levels": [{"charges": "+1/0", "above_valence_band_eV": 3.33, "below_conduction_band_eV": 0.53, "doubt": "One of its states may have a widely spread carrier, so it is less sure"}]}}}, "agreement": "The functionals r²SCAN, HSE06 and DD-RSH-CAM agree that this defect can turn positive (a donor level), and that it is stable at a charge of +1 and 0. A level counts here however deep it is, and needn't dope the crystal. Further charges may be stable in each. The one level that can be compared is (+1/0): r²SCAN, HSE06 and DD-RSH-CAM put it 100%, 92% and 86% of the way up their gaps, and differ by 14% of the gap. In r²SCAN it is taken as shallow, with a hydrogen-like model's depth. These results aren't independent: the hybrids start from r²SCAN's structures and spins, or from each other's, and try no other charge, and r²SCAN takes HSE06's band edges.", "formation_energy_from_the_elements_in_mid_gap": {"about": "The guest comes from its element at 0 K, and any atom that it replaces returns to its own, so no compound limits their chemical potentials. The Fermi level is in the middle of HSE06's gap, and each method has its own lowest charge there. The elements have r²SCAN's structures and magnetic orders in each method, but for weak moments and moves worth under 0.05 eV, and any change that r²SCAN found in a larger supercell is added in each. Unless it's noted otherwise, the r²SCAN and rev-vdW-DF2 values are VASP's, shifted by our DFT code's difference from it on single points in r²SCAN. The HSE06 value comes from the same code and supercells as its levels, with no dispersion forces. The rev-vdW-DF2 value comes from single points in VASP on r²SCAN's structures and spins, at each charge within 0.5 eV of the lowest in r²SCAN. HSE06's and rev-vdW-DF2's formation energies haven't been checked against measurements.", "r²SCAN": {"program": "VASP, shifted towards our DFT code", "charge": 1, "energy_eV": -2.25}, "HSE06": {"program": "our DFT code", "charge": 1, "energy_eV": -2.25, "by_charge_with_fermi_level_at_valence_band_top_eV": {"+1": -3.84, "0": -0.93}}, "rev-vdW-DF2": {"program": "VASP, shifted towards our DFT code", "charge": 1, "energy_eV": -2.07}, "agreement": {"on_the_sign": "they agree", "spread_eV": 0.18, "spread_as_percent_of_the_mean_size": 8}}, "explaining_quantities": {"about": "These are for the first supercell, and the charges that came out stable, except those whose energy is only an estimate. Each functional relaxes from the last one's structure, and stops once it's predicted to gain under 8 meV more (16 in r²SCAN, after its first step), so distances may be a few hundredths of an Å off its own minimum, or still the last one's. One k-point can split bonds that should be equal, by as much as 6% for a soft centre in a narrow gap, and so a splitting of that size doesn't show a real distortion. A guest's move off its site may be false too. Orbitals are Kohn–Sham ones at the supercell's one k-point, which misses the band edges, and count from that functional's own valence-band top with no correction for the cell's charge, so they aren't transition levels. The nearest atoms needn't all be bonded.", "host_band_edges_on_r²SCAN's_structure_with_the_mean_potentials_aligned": {"r²SCAN": {"valence_band_top_eV": 0.0, "conduction_band_bottom_eV": 2.1}, "HSE06": {"valence_band_top_eV": -0.67, "conduction_band_bottom_eV": 2.43}}, "host_static_permittivity_in_r²SCAN_principal_values": [10.3, 37.6, 60.6], "r²SCAN": {"moments_and_shares": "within VASP's atomic spheres", "nearest_atoms_of_the_replaced_atom_Å": {"W": [1.83, 1.99]}, "by_charge": {"+1": {"nearest_atoms_Å": {"W": [2.04, 2.1]}, "guest_off_its_site_Å": 0.06, "largest_move_of_a_host_atom_Å": 0.23, "the_cell's_moment_μB": 0, "highest_filled_orbital": {"eV": 0.0, "percent_on_the_guest": 0}, "lowest_empty_orbital": {"eV": 2.42, "percent_on_the_guest": 0}}}}, "HSE06": {"moments_and_shares": "Hirshfeld's and Voronoi's, in our DFT code", "nearest_atoms_of_the_replaced_atom_Å": {"W": [1.82, 1.98]}, "by_charge": {"+1": {"nearest_atoms_Å": {"W": [2.04, 2.07]}, "guest_off_its_site_Å": 0.06, "largest_move_of_a_host_atom_Å": 0.23, "the_cell's_moment_μB": 0, "highest_filled_orbital": {"eV": 0.02, "percent_on_the_guest": 0}, "lowest_empty_orbital": {"eV": 3.48, "percent_on_the_guest": 1}}, "0": {"nearest_atoms_Å": {"W": [2.04, 2.05]}, "guest_off_its_site_Å": 0.07, "largest_move_of_a_host_atom_Å": 0.25, "the_cell's_moment_μB": 1, "moment_on_the_guest_μB": 0.0, "highest_filled_orbital": {"eV": 2.52, "percent_on_the_guest": 1}, "lowest_empty_orbital": {"eV": 3.28, "percent_on_the_guest": 1}}}}, "DD-RSH-CAM": {"moments_and_shares": "Hirshfeld's and Voronoi's, in our DFT code", "nearest_atoms_of_the_replaced_atom_Å": {"W": [1.81, 1.97]}, "by_charge": {"+1": {"nearest_atoms_Å": {"W": [2.02, 2.04]}, "guest_off_its_site_Å": 0.05, "largest_move_of_a_host_atom_Å": 0.23, "the_cell's_moment_μB": 0, "highest_filled_orbital": {"eV": 0.0, "percent_on_the_guest": 0}, "lowest_empty_orbital": {"eV": 4.2, "percent_on_the_guest": 1}}, "0": {"nearest_atoms_Å": {"W": [2.02, 2.03]}, "guest_off_its_site_Å": 0.07, "largest_move_of_a_host_atom_Å": 0.24, "the_cell's_moment_μB": 1, "moment_on_the_guest_μB": 0.0, "highest_filled_orbital": {"eV": 2.68, "percent_on_the_guest": 1}, "lowest_empty_orbital": {"eV": 4.0, "percent_on_the_guest": 1}}}}}, "structure": {"host": {"relaxed_in": "r²SCAN", "relaxed_by": "our DFT code", "cell": {"a": 5.285, "b": 5.195, "c": 7.74, "beta": 91.36}, "sites": [["W", "4e", 0.2458, 0.2352, 0.2141], ["O", "4e", 0.0393, 0.5369, 0.2825], ["O", "4e", 0.2482, 0.1853, 0.494], ["O", "4e", 0.469, 0.5314, 0.7175]], "starting_structure": "a calculated one from the Materials Project"}, "defect_in_r²SCAN": {"supercell_vectors_Å": [[0.0, -10.39, 0.0], [10.571, 0.0, 0.012], [5.093, -5.195, 7.743]], "the_16_nearest_atoms_from_the_guest_by_charge_Å": {"+1": [["W", -1.74, 1.06, -0.07], ["W", 1.09, -1.7, -0.56], ["O", -0.45, 2.51, -0.54], ["O", 2.57, -0.47, -0.03], ["O", 1.04, -1.9, 1.58], ["O", -1.63, 1.36, 1.65], ["O", -1.47, 0.69, -2.15], ["O", -0.47, -2.63, -0.5], ["O", -2.67, -0.48, -0.05], ["O", 1.09, -1.22, -2.25], ["O", 2.25, 2.16, -0.53], ["O", -0.56, -0.49, 3.31], ["W", 1.05, 3.53, -0.56], ["W", 0.98, -1.48, 3.29], ["O", 1.02, 3.3, 1.59], ["O", -3.12, 2.13, -0.53]]}}}, "notes": {"on all the methods": ["Charges from +1 to −1 were calculated, in a supercell of 64 atoms whose images lie 10.4 Å apart. There, at one mean-value k-point, away from Γ, VASP relaxed 35 defect structures with PBEsol, and then, with r²SCAN, the best at each charge that the defect held. A relaxation stops, often at its first step in the second functional, once it is predicted to gain under 4 meV more in the first or 8 meV in the second (16 after its first step), and that gain is counted. One that runs out of steps may have up to 50 meV left. The size correction (after Kumagai and Oba) uses a static permittivity of 10 to 61 by axis. Of the structures in PBEsol, 4 began from random distortions on the reported site, at a charge of +1. Where PBEsol left other forms near the best there, the lowest few were relaxed in r²SCAN too. That stage found no clearly lower state that is counted. Each of three sites of O had its own search through the charges. The numbers here are for the site O1, on which the defect costs least in r²SCAN, to within 0.05 eV, at a charge of +1.", "At a charge of −1 the extra electrons spread widely from each of the search's usual starting structures that settled in PBEsol, whose conduction band lies too low. So four distorted starting structures were relaxed again at a k-point where that band lies 0.32 eV higher. None gave a settled structure with those electrons localised in the gap. A DX centre isn't ruled out.", "The levels on the other sites are only for information, and are from r²SCAN's energies in the first supercell, counted from HSE06's valence-band top. On O2 it costs 0.08 eV more in mid-gap, and has (+1/0) shallow, about 0.013 eV from the conduction-band bottom by a hydrogen-like model. On O3 it costs 0.07 eV more in mid-gap, and has (+1/0) shallow, about 0.013 eV from the conduction-band bottom by a hydrogen-like model.", "Only the nearest neighbours are listed, so longer bonds may be left out.", "An element's sites are numbered in the order in which the structure lists them.", "Every value leaves out spin–orbit coupling, which in r²SCAN narrows the host's gap by 0.05 eV (2%).", "The host was relaxed with its symmetry kept. On a coarser k-mesh that both codes took, VASP's gap with the supercell's PAW files differs from our DFT code's in HSE06 by −0.182 eV (−5.9%), and in DD-RSH-CAM by −0.275 eV (−7.0%). The conduction-band bottom is set by our DFT code's gap, so depths below it from VASP's cells would change by as much against VASP's own.", "DD-RSH-CAM's share of exact exchange comes from the electronic permittivity in r²SCAN, and wasn't made self-consistent. Fitted to the screening in the random-phase approximation on r²SCAN's bands, its inverse range is 1.33 Å⁻¹.", "The search can still miss a lower structure. In 91 settled defects of a random sample, twelve further random starting structures at each charge that they held lowered the least energy at some Fermi level by over 0.1 eV in 11, in r²SCAN's first supercell. The median of those falls was 0.4 eV (17% of the gap), and the largest 1.9 eV. Counting unstable charges too, 27 of 424 states fell by over 0.1 eV. This record's values include no such further random structures.", "To scale any error here, 0.1 eV is 3.2% of this crystal's gap in HSE06. The tests and other runs of ours that the methods' notes cite mostly used earlier builds of the programs."], "on r²SCAN": ["Aligned by the mean electrostatic potential, HSE06's valence-band top lies 0.67 eV below r²SCAN's, and its conduction-band bottom 0.33 eV above r²SCAN's, whose gap is 2.10 eV with the supercell's settings. Unless it is said below, a deep level stays put while those edges move, so its depth changes by that edge's shift.", "With r²SCAN, VASP also relaxed the states that are stable or nearly so in a larger supercell, of 160 atoms whose images lie 13.9 Å apart, and corrected them likewise. That changed their energies by −0.10 eV at +1. The results include those changes, while the structures are the first cell's. Any other charge takes the change of the nearest one that was repeated. Counting from the valence-band top, the first cell alone gave (+1/0) shallow, about 0.013 eV from the conduction-band bottom by a hydrogen-like model.", "The level (+1/0) is shallow: no deeper state of its electron was found by a search that began in PBEsol, and a hydrogen-like model with a calculated band mass of 0.77 free-electron masses binds it by roughly 0.013 eV.", "At a charge of +1, it has 2 W at 2.04 to 2.10 Å, where O had 2 W at 1.83 to 1.99 Å.", "F₂ and O₂ are taken as no richer than at 1000 K and 1 bar, and all else is at 0 K. With the Fermi level less than 3.03 eV above the valence-band top its energy is below zero, so it would form until it had pushed the Fermi level back.", "In such a compound of W, HSE06's gap may be too wide as well as too narrow, and the levels' depths err with it. The edges' error also passes into the formation energies of charged states, and of those with a shallow or localised carrier.", "The chemical potentials rest on energies at 0 K in r²SCAN, by our DFT code, of the elements, the host and any competing phases, each relaxed within its symmetry and searched for lower magnetic states in small cells. Those phases were picked from lists of known and predicted crystals by earlier calculations and learned potentials' estimates, so one may have been missed. Unmeasured cells that seem to be only the host with a little of the guest weren't counted.", "The potentials depend on a compound of which our lists have no measured structure. If it isn't really so stable, the defect would usually cost less."], "on HSE06": ["Our DFT code then relaxed the perfect cell and two of the defect's structures in HSE06, on the same lattice. The perfect cell's atoms moved by up to 0.07 Å, which gained 0.28 eV, and the defect's structures were given the same moves beforehand. The valence-band top and the gap of 3.17 eV are HSE06's by our DFT code for the crystal's own cell, whose atoms were relaxed likewise, but on a k-mesh and with its symmetry kept. That widened the gap by 0.06 eV.", "A carrier that is widely spread in r²SCAN isn't shown to be localised in the hybrid. Such an electron's level is less sure.", "At each structure's end our DFT code searched for a lower electronic state, with the net spin free. The atoms were held in that search, so it can miss a state that is lower only once they have moved. For the states that count it found none more than 0.03 eV lower.", "With r²SCAN, VASP also relaxed the states that are stable or nearly so in a larger supercell, of 160 atoms whose images lie 13.9 Å apart, and corrected them likewise. That changed their energies by −0.10 eV at +1. HSE06 wasn't run in that cell, and its energies at those charges are given the same changes. Any other charge takes the change of the nearest one that was repeated.", "As the Fermi level rises through the gap, the defect's charge goes from +1 to 0. (+1/0) lies 2.91 eV above the valence-band top and 0.25 eV below the conduction-band bottom. No negative state was found to be stable in the gap.", "Counting from the valence-band top, the study from r²SCAN's energies, in HSE06's gap of 3.10 eV on r²SCAN's structure, has (+1/0) shallow, about 0.013 eV from the conduction-band bottom by a hydrogen-like model.", "At a charge of +1, it has 2 W at 2.04 to 2.07 Å, where O had 2 W at 1.81 to 1.98 Å. At a charge of 0, with one unpaired electron and 80% of the atoms' spin on seven W, it has 2 W at 2.05 Å, where O had 2 W at 1.81 to 1.98 Å.", "The defect's own relaxation in HSE06 gained 0.04 eV at +1 and 0.11 eV at 0.", "The following capture's numbers are only for information, and aren't settled, since a carrier has a wide orbital, which so small a cell confines. At a charge of 0 the defect can capture a hole from the valence-band top, which frees 2.91 eV. The atoms then move, by 2.9 amu^½ Å in mass-weighted distance, and give 0.45 eV to phonons, so the emission peaks at 2.46 eV. Of that relaxation, 0.21 eV is the correction for the cell's size, mostly for the ions' polarisation beyond it. The motion and its forces are only those within the cell. By the forces that set off that motion, the phonons' mean energy is 46 meV, and so the Huang–Rhys factor is 9.7. That makes the band 0.34 eV wide at half its height in the cold, and 0.40 eV at 300 K. The two states' parabolas cross 3.4 eV up, which is the classical barrier to capture without light. Any error in HSE06's gap passes into these energies.", "In such a compound of W, HSE06's gap may be too wide as well as too narrow, and the levels' depths err with it."], "on DD-RSH-CAM": ["Our DFT code then relaxed the perfect cell and two of the defect's structures in DD-RSH-CAM, on the same lattice. The perfect cell's atoms moved by up to 0.17 Å, which gained 1.22 eV, and the defect's structures were given the same moves beforehand. The valence-band top and the gap of 3.86 eV are DD-RSH-CAM's by our DFT code for the crystal's own cell, whose atoms were relaxed likewise, but on a k-mesh and with its symmetry kept. That narrowed the gap by 0.04 eV. DD-RSH-CAM's share of exact exchange falls from 100% at short range to 19% at long range, which is the inverse of the crystal's electronic permittivity, and is half way between at 0.4 Å. Where a band edge is made of d levels whose shell isn't full, DD-RSH-CAM's gap can be far too wide: by 1 to 3 eV in the monoxides from MnO to NiO (Liu et al., 2020, J. Phys.: Condens. Matter 32, 015502). In our tests it is 0.7 eV too wide in TiO₂, whose shell is empty, and in LiCoO₂, whose cobalt has no moment, it is 6.5 eV where HSE06 gives 4.2.", "A carrier that is widely spread in r²SCAN isn't shown to be localised in the hybrid. Such an electron's level is less sure.", "At each structure's end our DFT code searched for a lower electronic state, with the net spin free. The atoms were held in that search, so it can miss a state that is lower only once they have moved. For the states that count it found none more than 0.03 eV lower.", "With r²SCAN, VASP also relaxed the states that are stable or nearly so in a larger supercell, of 160 atoms whose images lie 13.9 Å apart, and corrected them likewise. That changed their energies by −0.10 eV at +1. DD-RSH-CAM wasn't run in that cell, and its energies at those charges are given the same changes. Any other charge takes the change of the nearest one that was repeated.", "As the Fermi level rises through the gap, the defect's charge goes from +1 to 0. (+1/0) lies 3.33 eV above the valence-band top and 0.53 eV below the conduction-band bottom. No negative state was found to be stable in the gap.", "Counting from the valence-band top, the study from r²SCAN's energies, in HSE06's gap of 3.1 eV, has (+1/0) shallow, about 0.013 eV from the conduction-band bottom by a hydrogen-like model.", "At a charge of +1, it has 2 W at 2.03 Å, where O had 2 W at 1.80 to 1.97 Å. At a charge of 0, with one unpaired electron and 79% of the atoms' spin on seven W, it has 2 W at 2.03 Å, where O had 2 W at 1.80 to 1.97 Å.", "The defect's own relaxation in DD-RSH-CAM gained 0.06 eV at +1 and 0.15 eV at 0.", "The following capture's numbers are only for information, and aren't settled, since a carrier has a wide orbital, which so small a cell confines. At a charge of 0 the defect can capture a hole from the valence-band top, which frees 3.33 eV. The atoms then move, by 2.8 amu^½ Å in mass-weighted distance, and give 0.43 eV to phonons, so the emission peaks at 2.90 eV. Of that relaxation, 0.19 eV is the correction for the cell's size, mostly for the ions' polarisation beyond it. The motion and its forces are only those within the cell. By the forces that set off that motion, the phonons' mean energy is 51 meV, and so the Huang–Rhys factor is 8.3. That makes the band 0.35 eV wide at half its height in the cold, and 0.40 eV at 300 K. The two states' parabolas cross 4.9 eV up, which is the classical barrier to capture without light. Any error in DD-RSH-CAM's gap passes into these energies."]}, "run_times": ["HSE06 single point, with a search for lower states, in our DFT code, 2 runs (64 atoms): 335 to 358 s each on 8 vCPUs (AMD EPYC, Intel Xeon).", "HSE06 relaxation, with a search for lower states, in our DFT code, 3 runs (64 atoms): 196 to 896 s each on 8 vCPUs (AMD EPYC, Intel Xeon).", "HSE06 band edges of the host in our DFT code (16 atoms): 20 s on 16 vCPUs (AMD EPYC).", "HSE06 relaxation of the host's own cell in our DFT code (16 atoms): 77 s on 8 vCPUs (AMD EPYC).", "HSE06 band edges of the host in our DFT code (16 atoms): 58 s on 8 vCPUs (Intel Xeon).", "DD-RSH-CAM single point, with a search for lower states, in our DFT code, 2 runs (64 atoms): 448 to 504 s each on 8 vCPUs (AMD EPYC, Intel Xeon).", "DD-RSH-CAM relaxation, with a search for lower states, in our DFT code, 3 runs (64 atoms): 326 to 1,297 s each on 8 vCPUs (AMD EPYC, Intel Xeon).", "DD-RSH-CAM band edges of the host in our DFT code (16 atoms): 30 s on 16 vCPUs (AMD EPYC).", "DD-RSH-CAM relaxation of the host's own cell in our DFT code (16 atoms): 395 s on 8 vCPUs (Intel Xeon).", "DD-RSH-CAM band edges of the host in our DFT code (16 atoms): 154 s on 8 vCPUs (Intel Xeon).", "HSE06 single point of a reference in our DFT code, 2 runs (2 atoms): 5 to 10 s each on 8 vCPUs (AMD EPYC).", "r²SCAN single point, with a search for lower states, in our DFT code, 2 runs (64 atoms): 62 to 90 s each on 8 vCPUs (AMD EPYC, Intel Xeon).", "r²SCAN single point of a reference in our DFT code, 2 runs (2 atoms): 5 to 12 s each on 8 vCPUs (AMD EPYC)."]}